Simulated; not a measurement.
{"property": "XPS core-level shifts at a defect", "host": "monoclinic HfO₂", "formula": "HfO2", "space_group": "P2_1/c", "defect": "Ti on a site of Hf next to Zr on a site of Hf", "symbol": "Ti_Hf–Zr_Hf(0)", "charge": 0, "series": ["Core-level shifts of Ti in monoclinic HfO₂", "Core-level shifts of Zr in monoclinic HfO₂", "Core-level shifts of the host's atoms around a guest on a site of Hf next to Zr on a site of Hf in monoclinic HfO₂"], "method": "Every value is calculated by DFT, and not measured, in the plane-wave PAW program VASP 6.6.1. The cell has 144 sites, on a lattice from r²SCAN in our DFT code, with one mean-value k-point, a cutoff of 410 eV and the PAW files Hf_sv_GW, O, Ti_sv and Zr_sv. The start is the lowest state of this charge in an earlier search of many sites, shapes and spins, in r²SCAN and HSE06. Its relaxation is in the meta-GGA r²SCAN, as a closed shell. That state's bonds, charges and core levels are used to choose at most three atoms, within 5.5 Å of the defect. On that structure, r²SCAN, the screened hybrid HSE06 and the GGA PBEsol give each one's binding energy as the difference of two total energies (ΔSCF), without and with a whole core hole. Its electron leaves the cell, the valence electrons relax, and the atoms and the other core electrons are held. The hole has no spin, and there is no spin–orbit coupling. Such an energy holds a constant of the PAW file, so only its shift is given, from a reference in the same supercell. Our own code aligns each cell with the perfect one by its far atoms' core levels, and takes out the potential of a charged defect's images, as Kumagai and Oba's point charges (Phys. Rev. B 89, 195205) in the crystal's calculated static permittivity. Bader charges are from critic2, with the smooth valence density summed in the whole density's basins, so they can differ from all-electron ones. The warm-ups start from neutral atoms' density, which in a charged cell draws a harmless warning from VASP's mixer (BRMIX).", "definitions": "A positive shift is to a higher binding energy. It's that between two peaks of one sample, with one Fermi level, in the limit of few defects. A defect that moves the Fermi level also moves all the peaks together, which isn't counted. A charged defect's own potential is counted, with no screening by free carriers or by a nearby defect of the other sign. The initial-state part is from the Kohn–Sham core level in the ground state, and the screening part is the rest, which is negative where the electrons screen the hole better than at the reference. The final state is the one that an SCF with a closed shell reached, and there are no satellites, widths or intensities. Few atoms lie beside a dilute defect, so a shift doesn't show that its peak could be seen. A small v is a vacancy.", "lab_check": "This method missed its lab check, whose mark was a mean miss of 25%. On 36 shifts of a host's atom with one or two known bonds changed, r²SCAN's mean miss was 0.63 eV, or 56% of the measured shifts' mean size (59% in HSE06 and 52% in PBEsol). Of the 34 that were measured at 0.3 eV or more, it gave 33 the right sign and 1 almost no shift, but it gave the smaller shift of Si–H in silicon the wrong sign. All are lines of O, C, Si, Ge or As, so no metal's line was checked, and none was measured at a lone defect in a bulk crystal. They are of the same bond at a surface, at an interface or in a film, where its strain, screening and charge differ. Our shift was too large in 13 of the 14 where our defect was charged (mostly O–H), and too small in 15 of the 22 where it was neutral. On 6 shifts between two forms of a guest, mostly in heavily doped or implanted samples, r²SCAN's mean miss was 2.55 eV (89%), with every sign right. Most of that miss is from two shifts in SiO₂ between forms of opposite charge, which it made about 2.5 times too large.", "known_error": "In our tests in r²SCAN, a cell about twice as large moved 35 shifts at 16 charged defects by a mean 0.02 eV (1.5% of their mean size) and at most 0.08, and 12 shifts at 6 neutral ones by a mean 0.04 eV (6%) and at most 0.15, at a deep defect in silicon. A cutoff of 600 eV with harder PAW files for the light elements moved 20 shifts by a mean 0.01 eV (0.7%). Like atoms' core levels in the perfect cells differ by up to 0.04 eV, and mostly by under 0.01, so a shift of under 0.1 eV means little. Searching 61 defects again, with three times the random moves, found a lower state at 7 of their 183 stable charges (4%).", "lines": [{"line": "Ti 2p", "atom": "Ti1", "which": "the defect's own Ti", "neighbours_in_r²SCAN": "7 O at 1.89 to 2.31 Å", "Bader_charge_in_r²SCAN_e": 2.32, "against": "the line of Ti_Hf(0) in the same crystal", "shift_eV": {"r²SCAN": 0.0, "HSE06": 0.0, "PBEsol": 0.0}, "agreement_between_methods": "The three methods agree that it's within 0.1 eV of zero. They span 0.00 eV.", "parts_in_r²SCAN_eV": {"initial_state": 0.0, "screening": 0.0}, "alignment_and_images_included_in_r²SCAN_eV": 0.02, "reference_sites_in_r²SCAN": [{"neighbours": "7 O at 1.89 to 2.31 Å", "Bader_charge_e": 2.32}]}, {"line": "Zr 3d", "atom": "Zr2", "which": "the defect's own Zr", "neighbours_in_r²SCAN": "7 O at 2.05 to 2.26 Å", "Bader_charge_in_r²SCAN_e": 2.66, "against": "the line of Zr_Hf(0) in the same crystal", "shift_eV": {"r²SCAN": 0.06, "HSE06": 0.06, "PBEsol": 0.05}, "agreement_between_methods": "The three methods agree that it's within 0.1 eV of zero. They span 0.01 eV.", "parts_in_r²SCAN_eV": {"initial_state": 0.09, "screening": -0.03}, "alignment_and_images_included_in_r²SCAN_eV": -0.04, "reference_sites_in_r²SCAN": [{"neighbours": "7 O at 2.05 to 2.26 Å", "Bader_charge_e": 2.66}]}, {"line": "O 1s", "atom": "O4", "which": "the O whose bonds the defect changes most, or one of several such, which is on or near a site of its own, 1.9 Å from the nearest part of the defect", "neighbours_in_r²SCAN": "1 Ti at 1.92 Å, 1 Zr at 2.09 Å and 1 Hf at 2.16 Å", "Bader_charge_in_r²SCAN_e": -1.23, "against": "the line of O on the same kind of site in the perfect crystal", "shift_eV": {"r²SCAN": -0.05, "HSE06": -0.02, "PBEsol": -0.05}, "shift_from_the_mean_line_of_all_its_sites_eV": {"r²SCAN": -0.29, "HSE06": -0.28, "PBEsol": -0.28}, "agreement_between_methods": "The three methods agree that it's within 0.1 eV of zero. They span 0.03 eV.", "parts_in_r²SCAN_eV": {"initial_state": 0.29, "screening": -0.34}, "alignment_and_images_included_in_r²SCAN_eV": -0.02, "reference_sites_in_r²SCAN": [{"share": 0.5, "neighbours": "4 Hf at 2.14 to 2.25 Å", "Bader_charge_e": -1.35, "shift_from_the_mean_eV": 0.24}, {"is_this_atom's": true, "share": 0.5, "neighbours": "3 Hf at 2.04 to 2.14 Å", "Bader_charge_e": -1.29, "shift_from_the_mean_eV": -0.24}]}], "structure_in_r²SCAN": {"shape": "One Ti lies on a 7-fold site of Hf, with 7 O at 1.89 to 2.31 Å. One Zr lies on a 7-fold site of Hf, with 7 O at 2.05 to 2.26 Å. Those two atoms are 3.86 Å apart.", "largest_force_eV_per_Å": 0.03, "triplet_above_the_closed_shell_at_this_structure_and_k_point_eV": 3.71, "nearest_and_most_shifted_atoms": {"columns": "atom, x, y and z (Å from the defect's middle), Bader charge (e), and initial-state shift (eV; Hf 4f, O 1s, Ti 2p and Zr 3d) from its own site in the perfect crystal, or for one of the defect's own atoms from its reference", "rows": ["Ti1 -1.399 1.313 0.224 +2.32 +0.00", "Zr2 1.400 -1.313 -0.224 +2.66 +0.09", "O3 -0.334 2.702 -0.479 -1.22 +0.42", "O4 0.161 0.220 0.477 -1.23 +0.29", "O5 -0.744 1.914 2.047 -1.25 +0.18", "O6 -0.309 -2.406 -0.504 -1.29 +0.06", "O7 -2.092 -0.133 -1.145 -1.32 -0.04", "O8 -2.989 2.348 1.148 -1.32 +0.00", "O9 0.672 -0.659 -2.126 -1.29 +0.03", "O10 2.075 -2.802 1.191 -1.35 +0.02", "O11 2.994 -0.194 -1.207 -1.35 +0.01", "O12 2.517 -0.270 1.409 -1.35 +0.12", "O13 2.502 -2.872 -1.428 -1.35 +0.01", "O14 -2.616 2.334 -1.432 -1.32 -0.10", "O15 -2.552 -0.289 1.426 -1.33 -0.17", "Hf16 0.969 0.843 2.384 +2.65 +0.03", "Hf17 -3.656 -1.288 -0.202 +2.65 -0.07", "Hf18 1.417 3.856 -0.214 +2.65 +0.11"]}, "references": {"Ti_Hf(0)": "One Ti lies on a 7-fold site of Hf, with 7 O at 1.89 to 2.31 Å.", "Zr_Hf(0)": "One Zr lies on a 7-fold site of Hf, with 7 O at 2.05 to 2.26 Å."}, "primitive_cell_Å": ["5.1136 0.0000 -0.0068", "0.0000 5.1816 0.0000", "-0.8647 0.0000 5.2237"], "supercell_matrix": [[-1, 2, -1], [1, 2, 1], [2, -1, -1]], "nearest_image_Å": 12.4}, "run_times": ["r²SCAN relaxation in VASP, with core levels and a triplet's single point, 3 runs (144 atoms): 491 to 854 s each on 16 vCPUs (AMD EPYC, Intel Xeon).", "r²SCAN relaxation of the perfect cell in VASP, with core levels and Bader charges (144 atoms): 341 s on 16 vCPUs (AMD EPYC).", "r²SCAN single point in VASP, and its Bader charges in critic2, 4 runs (144 atoms): 203 to 400 s each on 16 vCPUs (AMD EPYC, Intel Xeon).", "r²SCAN single points without a core hole and with each, in VASP, from a semilocal warm-up, 4 runs (144 atoms): 433 to 1,208 s each on 16 vCPUs (AMD EPYC, Intel Xeon).", "HSE06 single point without a core hole, in VASP, from a semilocal warm-up, 4 runs (144 atoms): 1,096 to 2,156 s each on 16 vCPUs (AMD EPYC, Intel Xeon).", "HSE06 single point with a core hole, in VASP, from a semilocal warm-up, 7 runs (144 atoms): 1,254 to 13,824 s each on 16 vCPUs (AMD EPYC, Intel Xeon).", "PBEsol single points without a core hole and with each, in VASP, from a semilocal warm-up, 4 runs (144 atoms): 373 to 958 s each on 16 vCPUs (AMD EPYC).", "PBEsol single point without a core hole, in VASP, from a semilocal warm-up (144 atoms): 222 s on 16 vCPUs (AMD EPYC)."]}